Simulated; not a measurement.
{"material": "amorphous HfO₂", "defect": "electrons trapped by the film itself, singly and as a closed-shell pair", "method": "These results are calculated by density functional theory, in the hybrid HSE06 unless a key names another functional. The film is modelled by 6 periodic cells, with no surface, which were chosen from 12 for a low energy and a wide gap. First the learned potential PET-MAD-S 1.6 quenched them from the melt at about 70 K/ps, with springs to keep hot anions from pairing. r²SCAN then aged each by keeping whichever of over 100 local disturbances lowered it, and r²SCAN+rVV10 relaxed it to zero stress. Plain r²SCAN then relaxed its atoms once more. Each site is one cell, with the deepest trap that was found in it at each charge. A pair can lie elsewhere than a single carrier, or switch several bonds, so U needn't be one trap's. Our plane-wave PAW DFT code relaxed each charge at fixed volume and spin, first in r²SCAN (500 eV) from distorted starts and from the neighbouring charges' structures, and then in HSE06 (450 eV) from the best of those, at Γ. Spin–orbit coupling and zero-point motion are left out. Charged cells have Kumagai and Oba's correction, and vertical levels that of Gake et al., both in our own code, with the film's dielectric constants from perturbation theory in r²SCAN, at Γ in one to three of its cells.", "known_error": "In our tests, mostly on vacancies, H and main-group guests in oxides and nitrides, a site's thermodynamic level in HSE06 moved by 0.05 eV in VASP at the same structures (root mean square), by 0.2 in a cell four times as large, and by 0.2 with 60% more starts, which moved a mean of six sites by 0.1. Most hardly moved, and a few by 1 eV or more. Those starts moved HSE06's vertical levels by 0.4 eV, and formation energies in both HSE06 and r²SCAN by 0.2, apart from two sites in Si₃N₄. Where we compared them, HSE06's gaps of such cells lay from about 1.5 eV under measured ones (SiO₂ and AlN) to about 1 over (Nb₂O₅), so whether a level near an edge is in a real film's gap isn't settled.", "check_against_measurements": "In HSE06, eleven vertical levels in amorphous oxides were 0.9 eV from measured absorption, photoemission and detrapping energies (root mean square), which misses our bar of 0.6, though an absorption also has the attraction that these leave out. The error in a change was 1.2 eV, against 2.1 for predicting none. HSE06's thermodynamic levels in two silicate glasses failed against redox potentials in melts: under 80% of pairs were in order, and changes were worse than predicting none. A melt compensates each charge and these cells don't, and the errors follow the defect's charge, by about 1 eV for each unit.", "definitions": "A level is the Fermi level at which two relaxed charges are equal in energy, whatever barrier lies between them. A vertical level keeps the atoms of its first charge, and has no attraction between electron and hole. Each method's edges are its own highest filled and lowest empty levels of the same cell with nothing added. They can be tail states, and they and the film's own traps can lie on the miscoordinated atoms that a fast quench leaves. U is the level at which a charge gains an electron less that at which it loses one. A carrier counts as spread if under about half of it lies in a sphere of 15 atoms' volume. So small a cell can't hold a shallow, hydrogen-like state. A state with no unpaired electron is spin-restricted. Each method has its own state of each charge, which is the lowest that it found, except that one with a spread carrier has to be 0.7 eV lower to count. Charges that weren't tried can be lower, as the film itself can trap further carriers. A bond is any contact within 0.45 Å of the covalent radii's sum that no third atom bridges at over 80°. An atom's spin or share is that in its Voronoi cell.", "charges_tried": ["0", "−1", "−2"], "site": "3 of 6", "the_host_cells_atoms_by_number_of_bonds_in_r2scan": {"Hf": {"5": 1, "6": 13, "7": 21, "8": 1}, "O": {"2": 1, "3": 49, "4": 21, "5": 1}}, "structure_before_relaxing_made_from_the_r2scan_host": {"lattice_angstrom": [[10.938, -0.028, -0.03], [-0.025, 11.198, -0.152], [-0.032, -0.155, 10.97]], "positions_angstrom": {"Hf1": [6.68, 6.66, 3.52], "Hf2": [5.98, 1.16, 1.39], "Hf3": [10.53, 9.28, 6.73], "Hf4": [8.79, 0.35, 9.76], "Hf5": [5.12, 8.15, 1.07], "Hf6": [5.06, 5.29, 9.14], "Hf7": [2.03, 9.23, 1.51], "Hf8": [10.78, 1.2, 7.3], "Hf9": [0.88, 11.02, 4.26], "Hf10": [2.1, 4.07, 8.31], "Hf11": [7.64, 8.37, 9.2], "Hf12": [6.44, 10.15, 6.79], "Hf13": [2.28, 2.23, 1.56], "Hf14": [10.41, 8.07, 0.11], "Hf15": [1.04, 5.84, 5.53], "Hf16": [5.57, 2.1, 8.78], "Hf17": [10.15, 6.3, 8.27], "Hf18": [4.31, 5.18, 5.21], "Hf19": [4.87, 4.41, 1.29], "Hf20": [6.79, 6.37, 6.71], "Hf21": [10.22, 4.42, 2.96], "Hf22": [9.7, 7.99, 3.35], "Hf23": [2.2, 5.89, 10.92], "Hf24": [1.15, -0.02, 10.28], "Hf25": [4.48, 10.11, 9.85], "Hf26": [7.17, 3.62, 3.73], "Hf27": [3.73, 8.35, 4.34], "Hf28": [1.99, 2.65, 5.27], "Hf29": [8.8, 1.16, 4.87], "Hf30": [8.14, 5.59, 0.51], "Hf31": [3.17, 10.43, 6.83], "Hf32": [6.45, 10.24, 3.34], "Hf33": [9.12, 10.87, 1.59], "Hf34": [5.0, 1.33, 5.14], "Hf35": [8.44, 3.49, 8.12], "Hf36": [10.64, 3.07, 10.77], "O37": [4.13, 3.11, 4.81], "O38": [10.12, 0.3, 3.44], "O39": [2.72, 10.81, 8.86], "O40": [5.93, 8.7, 10.24], "O41": [3.45, 8.84, 10.97], "O42": [2.77, 8.72, 6.07], "O43": [6.44, 3.84, 8.11], "O44": [6.55, 6.6, 8.76], "O45": [6.88, 2.2, 5.1], "O46": [9.47, 10.98, 6.2], "O47": [2.85, 4.48, 1.15], "O48": [9.28, 4.02, 1.08], "O49": [10.67, 6.25, 3.95], "O50": [9.57, 6.83, 1.56], "O51": [7.49, 10.39, 8.51], "O52": [5.23, 0.78, 10.31], "O53": [7.72, 0.53, 11.42], "O54": [2.3, 9.81, 3.5], "O55": [0.19, 7.32, 6.65], "O56": [2.79, 6.46, 4.64], "O57": [10.61, 10.83, 8.56], "O58": [3.47, 7.97, 2.3], "O59": [5.57, 10.28, 1.34], "O60": [8.95, 9.64, -0.3], "O61": [5.37, 0.91, 7.2], "O62": [8.14, 7.46, 4.57], "O63": [7.1, 8.33, 7.02], "O64": [10.7, 9.17, 4.68], "O65": [1.09, 4.36, 10.06], "O66": [9.1, 3.02, 3.86], "O67": [0.47, 6.8, 9.77], "O68": [8.19, 9.33, 2.62], "O69": [4.89, 10.07, 5.2], "O70": [5.29, 7.09, 5.11], "O71": [1.27, 7.32, 1.15], "O72": [0.41, 4.92, 7.39], "O73": [1.51, 1.97, 10.61], "O74": [8.54, 5.43, 7.22], "O75": [4.37, 6.29, 0.14], "O76": [7.69, 0.67, 2.88], "O77": [10.01, 2.09, 9.04], "O78": [4.01, 3.38, 8.98], "O79": [9.32, 4.5, 9.63], "O80": [0.77, 4.07, 4.46], "O81": [5.13, 5.16, 3.13], "O82": [9.46, 8.28, 8.15], "O83": [4.26, 2.41, 1.27], "O84": [7.54, 1.86, 9.11], "O85": [6.68, 6.8, 1.4], "O86": [0.9, 9.48, -0.3], "O87": [7.26, 10.9, 5.1], "O88": [6.61, 5.03, 5.09], "O89": [9.15, 2.34, 6.62], "O90": [2.61, 4.49, 6.27], "O91": [5.66, 8.41, 3.12], "O92": [1.95, 1.58, 3.46], "O93": [3.05, 0.81, 5.67], "O94": [2.23, 11.33, 0.97], "O95": [5.2, 0.71, 3.31], "O96": [0.23, 1.56, 5.35], "O97": [3.02, 5.78, 8.99], "O98": [1.09, 10.68, 6.47], "O99": [4.92, 5.58, 7.08], "O100": [10.31, 0.84, 0.31], "O101": [0.56, 3.38, 1.78], "O102": [10.72, 9.29, 1.93], "O103": [6.3, 4.62, -0.23], "O104": [8.11, 5.24, 2.87], "O105": [4.79, 9.66, 7.92], "O106": [6.48, 3.09, 1.97], "O107": [8.74, 6.89, 10.13], "O108": [1.59, 2.31, 7.4]}}, "gap_in_hse06_ev": 5.76, "gap_in_r2scan_ev": 4.62, "levels": [{"charges": "0/−1", "above_valence_edge_in_hse06_ev": 5.2, "below_conduction_edge_in_hse06_ev": 0.56, "above_valence_edge_in_r2scan_ev": 4.33}, {"charges": "−1/−2", "above_valence_edge_in_hse06_ev": 4.9, "below_conduction_edge_in_hse06_ev": 0.86, "above_valence_edge_in_r2scan_ev": 4.05}, {"charges": "0/−2", "above_valence_edge_in_hse06_ev": 5.05, "below_conduction_edge_in_hse06_ev": 0.71, "above_valence_edge_in_r2scan_ev": 4.19}], "vertical_levels": [{"from_charge": "−1", "to_charge": "0", "above_valence_edge_in_hse06_ev": 3.74, "below_conduction_edge_in_hse06_ev": 2.02}, {"from_charge": "−1", "to_charge": "−2", "above_valence_edge_in_hse06_ev": 5.92, "below_conduction_edge_in_hse06_ev": -0.16, "notes_on_hse06": ["Here it lies within the conduction band."]}, {"from_charge": "−2", "to_charge": "−1", "above_valence_edge_in_hse06_ev": 3.71, "below_conduction_edge_in_hse06_ev": 2.05}], "u_by_charge_in_hse06_ev": {"−1": -0.31}, "states_in_hse06": [{"charge": "0", "unpaired_electrons": 0, "lowest_of_the_charges_tried_at_fermi_levels": "below 5.05 eV", "unpaired_electrons_tried_in_either_method": [0], "starts": {"HSE06": 1, "r²SCAN": 4}, "largest_force_ev_per_angstrom": 0.024}, {"charge": "−1", "unpaired_electrons": 1, "carriers": "bound", "correction_included_in_hse06_ev": 0.09, "atoms_with_most_spin": [{"atom": "Hf16", "spin": 0.3, "bonds": "O at 2.03, O at 2.05, O at 2.05, O at 2.06, O at 2.16 Å"}, {"atom": "Hf34", "spin": 0.19, "bonds": "O at 1.99, O at 2.04, O at 2.07, O at 2.08, O at 2.14, O at 2.63 Å"}], "other_minima": [{"uncorrected_energy_over_this_in_hse06_ev": 0.14, "unpaired_electrons": 1}, {"uncorrected_energy_over_this_in_hse06_ev": 0.27, "unpaired_electrons": 1}], "unpaired_electrons_tried_in_either_method": [1], "starts": {"HSE06": 6, "r²SCAN": 15}, "largest_force_ev_per_angstrom": 0.046, "relaxed_positions_of_atoms_that_moved_over_0.15_angstrom": {"Hf16": [5.49, 2.14, 8.62], "O37": [4.05, 3.13, 4.64], "O61": [5.29, 0.64, 7.22], "O78": [4.02, 3.43, 9.13], "O84": [7.48, 1.78, 8.93], "O105": [4.76, 9.49, 7.89]}}, {"charge": "−2", "unpaired_electrons": 0, "carriers": "bound", "lowest_of_the_charges_tried_at_fermi_levels": "above 5.05 eV", "correction_included_in_hse06_ev": 0.28, "trapped_pairs": [{"what": "a pair of electrons", "mainly_on": [{"atom": "Hf8", "share": 0.19, "bonds": "O at 2.07, O at 2.09, O at 2.09, O at 2.12, O at 2.14, O at 2.27, O at 2.71 Å"}, {"atom": "Hf29", "share": 0.18, "bonds": "O at 2.09, O at 2.11, O at 2.13, O at 2.15, O at 2.29, O at 2.32, O at 2.34 Å"}, {"atom": "Hf3", "share": 0.11, "bonds": "O at 2.08, O at 2.09, O at 2.12, O at 2.17, O at 2.20, O at 2.29 Å"}]}], "unpaired_electrons_tried_in_either_method": [0], "starts": {"HSE06": 1, "r²SCAN": 18}, "largest_force_ev_per_angstrom": 0.018, "relaxed_positions_of_atoms_that_moved_over_0.15_angstrom": {"Hf3": [10.32, 9.42, 6.81], "Hf4": [8.78, 0.21, 9.6], "Hf12": [6.65, 10.29, 6.9], "Hf25": [4.77, 10.08, 9.8], "Hf29": [8.94, 1.17, 4.77], "O39": [2.87, 10.85, 8.92], "O40": [5.8, 8.33, 10.21], "O41": [3.52, 9.05, 11.05], "O42": [2.9, 8.81, 6.08], "O44": [6.66, 6.5, 8.71], "O46": [8.66, 10.67, 7.45], "O50": [9.66, 6.72, 1.62], "O51": [6.89, 10.3, 9.05], "O57": [10.78, 10.81, 8.56], "O59": [5.75, 10.27, 1.21], "O64": [10.55, 9.21, 4.75], "O69": [5.11, 10.2, 5.15], "O84": [7.51, 1.75, 8.95], "O87": [7.64, 10.74, 5.1], "O94": [2.1, 11.35, 1.07]}}]}